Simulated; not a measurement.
{"formula": "TiVMnFe", "space_group": "F-43m", "property": "magnetic ground state among collinear orders", "method": {"name": "r²SCAN", "program": "dft", "known_error": "On metals of V to Ni other than oxides and halides in our tests, it told rightly whether a magnet has a net moment or is an antiferromagnet in 82 of 96, made strong magnets' net moments 14% too large on average, and gave moments to 13 of 22 that have no magnetic order. Its competing phases and elements may have used any of our builds. Put on one zero, their energies agreed within 0.13 meV per atom in nine of ten, but about one magnetic run in fifty ended in another state."}, "notes": ["The moments are spins alone, and a site's is that within a sphere whose radius is about 0.4 of its atom's shortest bond.", "Moments that are too large can reverse the polarisation's sign, as they do in iron.", "r²SCAN puts the magnetic metals Cr, Fe and Co too low in energy beside many of their compounds, so one that has been made can seem unstable, most of all where that element is among its competing phases.", "In our tests r²SCAN made most magnetic metals' net moments too large, a few by over half. A weak moment can be several times too large, and even a large one may not be real."], "structure": {"cell": {"a": 5.973}, "sites": [["Ti", "4a", 0, 0, 0], ["V", "4b", 0.5, 0.5, 0.5], ["Mn", "4c", 0.25, 0.25, 0.25], ["Fe", "4d", 0.75, 0.75, 0.75]], "relaxed_in": "r²SCAN", "starting_structure": "a calculated one from the Alexandria database"}, "values": {"magnetic_order": "ferrimagnetic", "kind_of_order_is_decided_in_this_method": true, "net_moment_μB_per_formula_unit": 1.06, "magnetisation_T": 0.23, "site_moments_μB": {"Ti": -0.91, "V": -1.8, "Mn": 2.4, "Fe": 2.26}, "spin_polarisation_at_fermi_level_percent": -8}, "ground_state": {"method": "r²SCAN", "program": "dft", "energy_above_hull_meV_per_atom": 76}, "notes_on_the_results": {"notes": ["The polarisation is averaged over about 0.1 eV, and is negative since it favours the minority spin.", "Spins are opposed in all of the Fe–V pairs at 2.59 Å and in all of the Mn–V pairs at 2.59 Å.", "This is the lowest state found from 22 collinear starts. With the two compared states relaxed and with the full k-points, this state lies 16.9 meV per V or Mn or Fe atom below the state without moments."]}}